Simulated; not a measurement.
{"formula": "Cr3IrN", "space_group": "Pm-3m", "property": "Raman spectrum", "method": {"name": "harmonic modes at Γ, from force constants by displacements in r²SCAN", "program": "The DFT code, with our own scripts for the modes and their symmetries", "known_error": "In our tests on 8 metals, half of 23 measured Raman lines were met within 2.1%, but three were 13 to 15% off."}, "notes": ["The magnetic order has less symmetry than the atoms, and the modes are averaged over its domains, so any splitting that it causes is left out.", "Scattering by magnons is left out.", "The k-points can move a metal's low modes far: in our tests a denser mesh raised one by half in one metal, and made a large imaginary one real in another.", "The values leave out spin–orbit coupling.", "The remaining notes are on the crystal's structure and ground state.", "r²SCAN can give a metal moments that are too large, or that the real one lacks, and can choose the wrong order.", "r²SCAN puts the magnetic metals Cr, Fe and Co too low in energy beside many of their compounds, so this crystal's energy above the hull may be too high."], "caution": "The crystal's structure or ground state is in some doubt; see the notes after the results.", "values": {"lines_allowed_by_symmetry": 0, "strongest_line_cm-1": null, "strongest_line_percent_of_area": null, "strongest_line_efficiency_1e-9_per_cm_per_sr": 0, "total_efficiency_1e-9_per_cm_per_sr": 0, "lines": [], "optical_modes_by_where_symmetry_allows_them": {"infrared": "3T1u", "neither Raman nor infrared": "T2u"}}, "structure": {"cell": {"a": 3.881}, "sites": [["Cr", "3c", 0, 0.5, 0.5], ["Ir", "1a", 0, 0, 0], ["N", "1b", 0.5, 0.5, 0.5]], "relaxed_in": "r²SCAN", "starting_structure": "a calculated one from the Materials Project"}, "ground_state": {"method": "r²SCAN", "program": "dft", "energy_above_hull_meV_per_atom": 94, "magnetic_order": "ferrimagnetic"}, "notes_on_the_results": {"notes": ["There is no first-order Raman line. Weaker scattering by pairs of phonons isn't calculated.", "A separate calculation of its harmonic spectrum, by frozen waves, found no imaginary mode at its own wavevectors.", "The remaining notes are on the crystal's structure and ground state.", "A non-collinear magnetic order, of which none was calculated, is likely to be lower.", "In its magnetic order, a distortion strains the crystal by up to 0.2%, which is averaged out in the structure that is given."]}, "run_times": {"this_property": ["r²SCAN finite-difference Γ-point phonons with their ground state (5 atoms, 1,458 k-points, spin-polarised): 2.5 min on 16 vCPUs (AMD EPYC)."]}}